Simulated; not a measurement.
{"formula": "Rb2Ca(SeO3)2", "space_group": "R-3m", "property": "refractive index and optical absorption", "method": {"name": "r²SCAN by independent particles, moved to HSE06's gap, without excitons, local fields, phonons or spin–orbit coupling", "program": "dft", "known_error": "In our tests on 54 crystals with direct gaps over 1.2 eV, it missed the refractive index measured below the gap by 3% on average, while Abbe numbers were about a quarter too high, and absorption near the edge was often only half the measured."}, "notes": ["Local fields, which are strong in a molecule or a molecular ion, would lower the index most along its bonds, and can halve the birefringence.", "Coordinates of k are in the reciprocal axes of the conventional cell.", "The remaining notes are on the crystal's structure and ground state.", "The gap in r²SCAN is typically 20 to 30% too narrow, by our tests."], "values": {"refractive_index_at_long_wavelengths": 1.72, "electronic_permittivity": 2.98, "refractive_index_at_589_nm": 1.75, "refractive_index_at_589_nm_by_polarisation": {"across c": 1.8, "along c": 1.65}, "birefringence_at_long_wavelengths": 0.132, "birefringence_at_589_nm": 0.143, "abbe_number": 43, "onset_of_direct_absorption_at_1_per_μm_eV": 5.95, "onset_above_band_gap_eV": 0.07, "onset_of_direct_absorption_at_10_per_μm_eV": 5.98, "direct_absorption_at_589_nm_per_μm": 0, "efficiency_of_an_ideal_solar_cell_0.5_μm_thick_by_direct_absorption_percent": 0.0}, "structure": {"cell": {"a": 5.831, "c": 19.765}, "sites": [["Rb", "6c", 0, 0, 0.1972], ["Ca", "3a", 0, 0, 0], ["Se", "6c", 0, 0, 0.3746], ["O", "18h", 0.1532, 0.8468, 0.59]], "relaxed_in": "r²SCAN", "starting_structure": "a calculated one, made by putting other elements into a structure from the Materials Project or the Crystallography Open Database and relaxing it with the learned potential PET-OMat"}, "ground_state": {"method": "r²SCAN", "program": "dft", "energy_above_hull_meV_per_atom": 0, "magnetic_order": "none"}, "notes_on_the_results": {"notes": ["Every transition is moved up by 0.95 eV, which makes the least direct gap 5.95 eV, as in HSE06. The band gap in HSE06 is 5.88 eV, and without phonons nothing is absorbed between the two.", "The transition across r²SCAN's least direct gap, at a point near k = (0.34, 0.35, 0.01), is weak: its Kane energy 2|p|²/m is 0.59 eV, as a mean over polarisations (0.88 across c and 0.03 along c). The first transition at that point whose mean Kane energy is 1 eV or more lies 2.84 eV higher. But absorption is strong just above that gap, so the transition across the least direct gap doesn't describe the edge.", "Some polarisation reaches 1 per μm at 5.95 eV, and at 6.25 eV all of them do, a spread of 0.30 eV. By axis, it is first reached at 5.95 eV across c and 6.25 eV along c.", "Up to 13 eV, the mean ε₂, smoothed by 0.1 eV, has peaks of 2.7 at 6.8 eV, 3.3 at 8.3 eV, 4.4 at 10.9 eV and 3.6 at 11.8 eV.", "The onsets share the error of HSE06's gap. In our tests on crystals other than halides to which it gave 4 to 6 eV, HSE06 missed 14 measured band gaps by 0.4 eV on average, nearly always too narrow, and 28 edges of absorption by as much, either way."]}, "run_times": {"this_property": ["HSE06 single point with band energies (11 atoms, 25 k-points, bands at 5 k-points): 7 s on 16 vCPUs (AMD EPYC).", "r²SCAN single point with independent-particle optics (11 atoms, 108 k-points, 93 bands, k·p interpolation between the k-points): 28 s on 4 vCPUs (Intel Xeon).", "r²SCAN single point with independent-particle optics (11 atoms, 108 k-points, 1 k-point for the optics, 29 empty bands): 12 s on 4 vCPUs (Intel Xeon).", "Together these used 4.5 vCPU-minutes."]}}